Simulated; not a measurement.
{"formula": "KNaHg2Br6", "space_group": "R-3", "property": "Bader charges", "method": {"name": "r²SCAN+rVV10, with Bader's analysis of the density", "program": "our DFT code", "known_error": "In our tests on over 100 crystals, our DFT code's and VASP's mean charges of an element differed by 0.01 e in the median, and by about 0.3 e at most, in perchlorates, where our DFT code's match a calculation with all the electrons."}, "notes": ["A Bader charge is not an oxidation state: in a salt it's usually smaller, and in an alloy it also counts how the atoms share the space.", "Our own script averages the atoms' charges, and gives any maximum of the density on a bond between two like atoms of a non-metal or metalloid to those atoms.", "The values leave out spin–orbit coupling.", "The remaining notes are on the crystal's structure and ground state.", "The gap of a halide in r²SCAN+rVV10 is typically 25 to 35% too narrow, by our tests.", "With spin–orbit coupling a gap in r²SCAN+rVV10 is usually too narrow, so it needn't be nearer the real one than the gap without."], "values": {"mean_charges_e": {"K": 0.84, "Na": 0.87, "Hg": 0.72, "Br": -0.52}, "mean_basin_volumes_Å3": {"K": 21.0, "Na": 9.2, "Hg": 28.6, "Br": 41.5}}, "structure": {"cell": {"a": 7.595, "c": 20.186}, "sites": [["K", "3a", 0, 0, 0], ["Na", "3b", 0, 0, 0.5], ["Hg", "6c", 0, 0, 0.248], ["Br", "18f", 0.0097, 0.318, 0.4186]], "relaxed_in": "r²SCAN+rVV10", "starting_structure": "a calculated one from the Alexandria database"}, "ground_state": {"method": "r²SCAN+rVV10", "program": "our DFT code", "energy_above_hull_meV_per_atom": 64, "magnetic_order": "none"}, "run_times": {"this_property": ["Our DFT code, r²SCAN+rVV10 single point with Bader charges (10 atoms, 5×5×5 k-mesh): 31 s on 4 vCPUs (Intel Xeon)."]}}